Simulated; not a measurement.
{"formula": "Rb2Zn(SO4)2·6H2O", "space_group": "P2_1/c", "property": "refractive index and optical absorption", "method": {"name": "r²SCAN by independent particles, moved to HSE06's gap, without excitons, local fields, phonons or spin–orbit coupling", "program": "dft", "known_error": "In our tests on 54 crystals with direct gaps over 1.2 eV, it missed the refractive index measured below the gap by 3% on average, while Abbe numbers were about a quarter too high, and absorption near the edge was often only half the measured."}, "notes": ["The onsets share the error of HSE06's gap. In our tests on 19 crystals other than halides to which it gave over 6 eV, HSE06 missed the measured gap, mostly an edge of absorption, by 0.65 eV on average, and was usually too narrow.", "The remaining notes are on the crystal's structure and ground state.", "The gap in r²SCAN is typically 20 to 30% too narrow, by our tests."], "structure": {"cell": {"a": 6.25, "b": 12.374, "c": 9.124, "beta": 105.74}, "sites": [["Rb", "4e", 0.3481, 0.151, 0.6313], ["Zn", "2a", 0, 0, 0], ["H", "4e", 0.0101, 0.6871, 0.6492], ["H", "4e", 0.0741, 0.5977, 0.7752], ["H", "4e", 0.0887, 0.1269, 0.245], ["H", "4e", 0.3187, 0.0939, 0.2143], ["H", "4e", 0.3211, 0.6428, 0.5266], ["H", "4e", 0.338, 0.559, 0.4028], ["S", "4e", 0.2705, 0.6377, 0.0968], ["O", "4e", 0.0236, 0.1126, 0.8273], ["O", "4e", 0.0571, 0.6752, 0.1221], ["O", "4e", 0.1637, 0.1144, 0.1652], ["O", "4e", 0.2286, 0.5719, 0.9568], ["O", "4e", 0.2987, 0.5658, 0.4994], ["O", "4e", 0.3932, 0.5703, 0.2278], ["O", "4e", 0.4105, 0.7325, 0.0855]], "relaxed_in": "r²SCAN", "starting_structure": "a measured one from the Crystallography Open Database"}, "values": {"refractive_index_at_long_wavelengths": 1.51, "electronic_permittivity": 2.27, "refractive_index_at_589_nm": 1.51, "refractive_index_at_589_nm_by_polarisation": {"nearly perpendicular to the bc plane": 1.51, "along b": 1.51, "at 6° from c": 1.52}, "birefringence_at_long_wavelengths": 0.01, "birefringence_at_589_nm": 0.011, "abbe_number": 85, "onset_of_direct_absorption_at_1_per_μm_eV": 7.98, "onset_above_band_gap_eV": 1.13, "onset_of_direct_absorption_at_10_per_μm_eV": 8.92, "direct_absorption_at_589_nm_per_μm": 0, "efficiency_of_an_ideal_solar_cell_0.5_μm_thick_by_direct_absorption_percent": 0.0}, "measured": ["Measured: refractive index 1.4975 (at 589 nm, greatest principal value, 298 K).", "Measured: refractive index 1.4833 (monoclinic, single crystal, at 589 nm, least principal value).", "Measured: refractive index 1.4811 (monoclinic, single crystal, at 656 nm, least principal value).", "Measured: refractive index 1.4833 (at 589 nm, least principal value, 298 K)."], "ground_state": {"method": "r²SCAN", "program": "dft", "energy_above_hull_meV_per_atom": 0, "magnetic_order": "none"}, "notes_on_the_results": {"notes": ["Every transition is moved up by 1.24 eV, which makes the least direct gap 6.85 eV, as in HSE06. That is also its band gap.", "The transition across r²SCAN's least direct gap, at Γ, is forbidden or nearly so: its Kane energy 2|p|²/m is under 0.01 eV. The first transition at that point whose mean Kane energy is 1 eV or more lies 1.78 eV higher.", "Direct absorption that is under 1 per μm, but can still matter in a thick piece, begins at the least direct gap of 6.85 eV.", "Some polarisation reaches 1 per μm at 7.94 eV, and at 8.22 eV all of them do, a spread of 0.28 eV. The first polarisation lies along b and the last at 19° from c, 90° apart.", "Up to 14 eV, the mean ε₂, smoothed by 0.1 eV, has a peak of 2.1 at 12.0 eV."]}, "run_times": {"this_property": ["HSE06 single point with band energies (62 atoms, 12 k-points, bands at 6 k-points): 34 s on 32 vCPUs (AMD EPYC).", "r²SCAN single point with independent-particle optics (62 atoms, 36 k-points, 18-point k-mesh for the optics, 306 bands, k·p interpolation between the k-points): 67 s on 16 vCPUs (AMD EPYC).", "r²SCAN single point with independent-particle optics (62 atoms, 36 k-points, 1 k-point for the optics, 113 empty bands): 32 s on 16 vCPUs (AMD EPYC).", "Together these used 45 vCPU-minutes."]}}